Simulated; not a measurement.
{"formula": "KCaPu2Br8", "space_group": "P2/m", "property": "relaxed structure and formation energy", "method": {"name": "r²SCAN+U (U = 1 eV on Pu)", "program": "dft", "known_error": "On 18 oxides and halides of Np and Pu in our tests, each left out of the fit of its elements' energies, it missed measured formation enthalpies by 0.04 eV per atom on average, but, partly against estimated enthalpies, it put some halides 0.05 to 0.27 too low."}, "notes": ["A learned potential took the relaxation's first steps, and DFT finished it. No distortion of lower symmetry was looked for, except any that an order of spins or orbitals brings, so the crystal may be unstable against one.", "The values with spin–orbit coupling rest on a further run, with no atom moved and the spins started along c. All the others leave it out.", "The hull is built from a list of measured and predicted phases of these elements, in the same method. Most of those were relaxed by a learned potential and then loosely by DFT, which in a few left the potential's cell as it was.", "The energies of the metals with a U, and of O₂, F₂ and Cl₂, each have a shift that is fitted to measured formation enthalpies.", "The density takes Pu's mass number as 244.", "The states at the Fermi level are averaged over about 0.1 eV.", "A label such as Br1 counts that element's sites, in the structure's order.", "The formation energy is relative to bcc K, fcc Ca, Pu's fitted energy and solid Br₂.", "Our list of phases has no other structure of this formula, so none was compared.", "In our tests, r²SCAN+U put plutonium's dihalides, Pu₂Cl₅ and Pu₂Br₅ 40 to 110 meV per atom below mixtures of the metal and the trihalide. That is doubtful, since a study of the phase diagram of Pu and PuCl₃ found no lower chloride (Los Alamos report LADC-5728).", "The moments on plutonium are the spins alone, without the orbital moment, which opposes the spin and is usually as large or larger. The real moments on plutonium, and their order, may be quite different, and in many such metals they vanish. With five 5f electrons plutonium's real moment is about 1 μB at most, and with six it is zero, so a larger spin here doesn't mean a larger real moment.", "Plutonium has no stable isotope, so this crystal is radioactive.", "The formation energy isn't corrected for spin–orbit coupling.", "r²SCAN+U can choose the wrong magnetic order, or give one to a crystal that really has none."], "caution": "Some of these results are doubtful; see the notes after them.", "values": {"formation_energy_eV_per_atom": -2.053, "energy_above_hull_meV_per_atom": 26, "band_gap_eV": 0.0, "states_at_fermi_level_per_eV_per_atom": 0.46, "unenhanced_sommerfeld_coefficient_mJ_per_K2_per_mol_of_atoms": 1.09, "density_g_per_cm3": 4.56, "volume_Å3_per_atom": 36.65, "magnetic_order": "ferromagnetic", "kind_of_order_is_decided_in_this_method": false, "net_moment_μB_per_formula_unit": 11.0, "band_gap_with_spin_orbit_eV": 0.0, "states_at_fermi_level_with_spin_orbit_per_eV_per_atom": 0.51, "dimensions_of_bonding": 3, "is_polar": false, "nearest_neighbours_Å": {"Ca–Br": 2.87, "Pu–Br": 2.94, "K–Br": 3.2}, "neighbours": {"K": "6 Br at 3.20 Å [KBr₆ octahedron, angles 77 to 103°]", "Ca": "6 Br (4 at 2.87 and 2 at 3.02 Å) [CaBr₆ octahedron]", "Pu": "6 Br (2 at 2.94, 2 at 2.96 and 2 at 3.03 Å) [PuBr₆ octahedron, angles 78 to 99°]", "Br1": "2 Pu at 2.96 Å and 1 K at 3.20 Å", "Br2": "1 Ca at 3.02 Å and 2 Pu at 3.03 Å", "Br3": "1 Ca at 2.87 Å, 1 Pu at 2.94 Å and 1 K at 3.20 Å"}, "lowest_mixture_of_other_formulas": [{"formula": "KPu2Br6", "space_group": "C2/m", "share_of_atoms": 0.75, "formation_energy_eV_per_atom": -2.001, "structure_is_from": "Alexandria"}, {"formula": "CaBr2", "space_group": "R-3m", "share_of_atoms": 0.25, "formation_energy_eV_per_atom": -2.313, "structure_is_from": "Alexandria"}], "energy_above_that_mixture_meV_per_atom": 26}, "structure": {"cell": {"a": 6.798, "b": 9.12, "c": 7.095, "beta": 91.32}, "sites": [["K", "1a", 0, 0, 0], ["Ca", "1b", 0, 0.5, 0], ["Pu", "2l", 0.5, 0.2523, 0.5], ["Br", "2m", 0.2676, 0, 0.6345], ["Br", "2n", 0.2589, 0.5, 0.6606], ["Br", "4o", 0.2459, 0.2739, 0.1609]], "relaxed_in": "r²SCAN+U (U = 1 eV on Pu)", "before_relaxation": {"source": "a calculated one from the Alexandria database", "space_group": "P2/m", "cell": {"a": 6.891, "b": 9.075, "c": 7.166, "beta": 91.59}, "sites": [["K", "1a", 0, 0, 0], ["Ca", "1b", 0, 0.5, 0], ["Pu", "2l", 0.5, 0.2526, 0.5], ["Br", "2m", 0.2729, 0, 0.6343], ["Br", "2n", 0.2655, 0.5, 0.6616], ["Br", "4o", 0.2438, 0.2745, 0.1668]]}}, "notes_on_the_results": {"notes": ["Through its 6 Br, Ca shares corners with 8 Pu. Through its 6 Br, Pu shares edges with 2 Pu, and corners with 4 Ca. That count leaves out K.", "The CaBr₂ in the mixture lies 8 meV per atom below a measured form, which is in space group Pnnm (COD 4031227).", "The magnetic order is undecided, since the lowest states are too close to rank with confidence.", "Occupations of the f shells' natural orbitals, out of 1 for each spin, with U = 1 eV on Pu: Pu, majority 1.00 × 4, 0.99, 0.53, 0.04 and minority 0.02 × 3, 0.01 × 3, 0.00. These 5f orbitals are found without spin–orbit coupling, which would mix them, so the real states are combinations of them.", "The electrons with a U may settle in several states, and this is the lowest that a search found in this cell.", "Any gap is under 0.05 eV. Its Fermi level lies about 0.1 eV above a gap of about 0.9 eV, with 1 electron between them for every 12 atoms, and about 0.2 eV below a gap of about 0.7 eV, with 1 hole between them for every 12 atoms.", "The crystal comes out as a metal with its U, which suits insulators: a U favours moments, and an order of charges or orbitals that would open a gap can be missed."]}, "run_times": {"relaxation_and_ground_state": ["The learned potential PET-OMat, first guess at the structure, which DFT may not use (12 atoms): 9 s on 4 vCPUs (Intel Xeon).", "r²SCAN+U single point, 9 runs (12 atoms, spin-polarised): from 33 s (12 k-points, light settings) to 2.0 min (48 k-points, light settings) on 4 vCPUs (Intel Xeon), summing to 14 min.", "r²SCAN+U single point, 15 runs (spin-polarised, light settings): from 21 s (24 atoms, 3×3×3 k-mesh) to 64 s (24 atoms, 24 k-points) on 16 vCPUs (Intel Xeon), summing to 9.5 min.", "r²SCAN+U search for the lowest filling of the orbitals, 2 runs (12 atoms, 8 k-points, spin-polarised, light settings): 32 to 63 s each on 4 vCPUs (Intel Xeon).", "r²SCAN+U relaxation, 6 runs (spin-polarised): from 3.3 min (12 atoms, 200 k-points, 2 steps) to 13 min (24 atoms, 112 k-points, 3 steps) on 16 vCPUs (Intel Xeon), summing to 42 min.", "r²SCAN+U single point with band energies, 3 runs (12 atoms, 224 k-points, spin-polarised): from 84 s (bands at 25 k-points) to 4.2 min (bands at 169 k-points) on 16 vCPUs (Intel Xeon), summing to 7.4 min.", "r²SCAN+U single point with density of states (12 atoms, 54 k-points, 432-point k-mesh for the density of states, spin-polarised): 93 s on 16 vCPUs (Intel Xeon).", "r²SCAN+U+SOC single point with density of states (12 atoms, 54 k-points, 432-point k-mesh for the density of states): 12 min on 16 vCPUs (Intel Xeon).", "Together these used 20 vCPU-hours."]}}